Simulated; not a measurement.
{"property": "core-level binding energies and their shifts (XPS)", "surface": "hydroxylated α-Al₂O₃(0001), with 15.3 bridging OH per nm²", "species": "Al2Cl6 (aluminium trichloride dimer), adsorbed whole. 1 of its Al is bonded to 3 O of the surface. It accepts 5 hydrogen bonds. Within the adsorbate 1 Al–Cl bond opened.", "structure_from": "r²SCAN+rVV10 in our DFT code relaxed it, after a search with a learned potential. It's the lowest structure found in which the adsorbate stays whole, and its reactions, which may lead lower, weren't searched for. In that functional it lies at -3.24 eV from the clean slab and the free adsorbate.", "series": ["Core levels after adsorption of Al2Cl6 on the metals, nitrides and oxides that meet in selective deposition, changing the surface"], "slab": "The slab was cut from the bulk crystal, with 4 Al–O₃–Al layers, of which the lowest is held. Each outer Al was replaced by three H. Its back is bare and relaxed. Here its cell has 51 Al, 84 O, 21 H and 6 Cl in all, on 1.37 nm², which makes 0.73 of the added species per nm².", "definition": "A binding energy is the energy that takes one electron out of that atom's core shell, with the other electrons relaxed and the nuclei held, as in the main line of an X-ray photoelectron spectrum (XPS). It counts from the clean face's vacuum level, with the substrate's own lines held where they are on the clean face, as spectra are aligned in practice. A measured spectrum counts from the sample's Fermi level, and so lies several eV lower, so it's the distances between the lines here, the substrate's included, that compare with one. A shift is this line less the other, so that a positive one is a higher binding energy. Its initial-state part is the change in the depth of the shell's Kohn–Sham level without a hole, and its final-state part is the rest, which is negative where the hole is better screened. Satellites, multiplets and vibrations are left out.", "method": "Plane-wave PAW DFT in VASP 6.6.1, in r²SCAN, HSE06 and PBEsol, all on that one structure, with a cutoff of 450 eV, real-space projectors, Gaussian smearing of 0.05 eV, the Γ point, and the Coulomb kernel cut off across the vacuum. The PAW files are Al_GW, O, H and Cl_GW. Each energy is the difference of two self-consistent total energies, with and without the hole (ΔSCF). The hole is spherical and has no spin, and the rest of the core is frozen. The runs have no spin. The electron leaves the slab. Our own classical correction turns the thin slab, with a hole in every cell, into a thick solid with one hole. It treats the hole as a charge in a layered dielectric (after Komsa and Pasquarello, Phys. Rev. Lett. 110, 095505, 2013), whose permittivity is the slab's own answer to a field in r²SCAN. With a hole the bands' fillings are held, with few or no empty bands, so VASP's warnings of too few bands and of their order are expected. The energy is minimised until a step gains under 3 meV, or for at most 16 steps (twice, if those still gain over 30), in PBEsol from the ground state's orbitals, and then in each other functional from the last one's. That aims at the state which grows out of the ground state, though where the hole pulls an empty level down, electrons can drift into it. Charges are Bader's, from critic2, and count the hole's own. They're only a rough guide to a shift, since a hole makes its atom's basin swell, and the border between two atoms of one element moves easily. So a species' gain of Bader electrons overstates what the hole draws from the slab, most of all where its atom is bonded to the surface. A bond here is a distance within about 0.4 Å of the sum of two covalent radii.", "scale": "The calculation gives only differences, so each functional is made to match one measured line of each element, which no shift depends on: Al 2p3/2 at 72.7 eV from the Fermi level in aluminium (as given by Preobrajenski et al., 2021), with HSE06 made to match r²SCAN on AlCl3 gas instead; Cl 2p3/2 at 207.39 eV in HCl gas (as given by Beach, 1985); O 1s at 539.9 eV in H2O gas (as given by Ozaki et al., 2016). ", "known_errors": "Our lab check was on OH, water and small molecules on oxides, half of them on TiO₂. r²SCAN missed 14 measured shifts between two lines of one element in one sample by 0.30 eV on average, or 11% of their mean size (HSE06 by 0.31 eV and PBEsol by 0.29 eV), and by 1.1 at most, and had the right sign in 14 of the 14 of 0.2 eV or more. It missed 4 distances between lines of unlike elements by 0.34 eV on average, or 0.16% (HSE06 by 0.26 eV and PBEsol by 0.53 eV), and by 0.5 at most. That met our own marks. It had no case like this one, with such a species on this sort of substrate, so these values' errors may be larger. The scale of Al is set in a metallic crystal, and carries over to other materials less well. On such scales r²SCAN's binding energies of gases were off from measurements by -0.1 to +0.1 eV for Sn, -1.2 to -0.3 eV for Ti, -1.1 to -0.3 eV for Cr, +0.3 to +0.4 eV for Fe and +0.2 to +0.9 eV for Co (at most 0.3%), and no other element was tested. A distance between such a line and another element's has that error too, and shifts between like compounds should be surer. On the molecules by which we chose the PAW files, r²SCAN's shifts differed on average from those of all-electron PySCF, whose whole core relaxes, by 0.15 eV for Al (6%; 6 molecules; 0.09 eV in the final-state part alone), 0.09 eV for Cl (3%; 7 molecules; 0.03 eV in the final-state part alone) and 0.03 eV for O (2%; 8 molecules; 0.05 eV in the final-state part alone). In tests on a few insulators and semiconductors, a line moved by 0.03 eV on average and 0.16 at most with the holes twice as far apart, at the same coverage (21 holes, in PBEsol); by 0.03 eV on average and 0.10 at most with a thicker slab (9 holes, in PBEsol); by 0.01 eV on average and 0.08 at most with a finer k-mesh (15 holes, in PBEsol); by 0.03 eV on average and 0.13 at most with a cutoff of 600 eV and exact projectors (9 holes, in r²SCAN). Between our thin slabs of one compound, the distance of the substrate's own lines from each other varies by up to about 0.4 eV (0.7 in SrTiO₃). No shift of a surface species from a free molecule was checked against measurements, and such a one also has the error of the face's vacuum level. The lines are for this coverage, and include the field of the species in the other cells. In three PBEsol tests outside metals, a quarter of the coverage moved a line by 0.14 to 0.37 eV, or 14 to 27% of the species' change to the vacuum level. A line also depends on its structure: bonds 0.02 Å shorter moved one molecule's Hf 4f by 0.22 eV.", "doubts_on_the_structure": ["It counts as whole, but has 1 Al–Cl bond stretched by over 18%, and so has gone part of the way to a reaction."], "substrate": {"about": "Its own lines are of a hole on one atom near the clean slab's middle, which is only 4 Å under its outermost atoms, moved by their initial-state shifts to the mean of that element's atoms there.", "binding_energy_eV": {"Al 2p3/2": {"r²SCAN": 77.52, "HSE06": 77.42, "PBEsol": 77.28}, "O 1s": {"r²SCAN": 534.24, "HSE06": 534.16, "PBEsol": 534.34}}, "standard_deviation_of_those_atoms'_levels_in_r²SCAN_eV": {"Al": 0.13, "O": 0.04}, "electronic_permittivity_in_the_slab's_middle_in_r²SCAN": 3.1, "change_of_the_vacuum_level_from_the_clean_face's_in_r²SCAN_eV": 2.72}, "lines": [{"line": "Al 2p3/2", "atom": "Al1", "which_is": "Al in Al2Cl6, bonded to 3 Cl, and to 3 O of the surface", "atoms_like_it_with_itself": 1, "bond_lengths_ang": {"Cl": [2.19, 2.21, 2.55], "surface O": [1.91, 1.98, 2.01]}, "height_over_the_clean_face's_outermost_heavy_atom_ang": 1.4, "binding_energy_eV": {"r²SCAN": 79.09, "HSE06": 79.02, "PBEsol": 78.77}, "shifts": [{"from": "the substrate's own line", "eV": {"r²SCAN": 1.57, "HSE06": 1.6, "PBEsol": 1.48}, "initial-state_part_in_r²SCAN_eV": 1.58, "final-state_part_in_r²SCAN_eV": -0.01}, {"from": "free Al2Cl6's Al bonded to 4 Cl", "eV": {"r²SCAN": -3.52, "HSE06": -3.56, "PBEsol": -3.55}, "initial-state_part_in_r²SCAN_eV": -2.67, "final-state_part_in_r²SCAN_eV": -0.85}], "in_r²SCAN": {"bader_charge_without_and_with_the_hole_e": [2.47, 2.69], "species'_gain_of_bader_electrons_with_the_hole": 0.28, "correction_for_the_hole's_images_already_included_eV": 2.46}}, {"line": "Cl 2p3/2", "atom": "Cl2", "which_is": "Cl in Al2Cl6, bonded to Al", "atoms_like_it_with_itself": 3, "bond_lengths_ang": {"Al": [2.19]}, "hydrogen_bonds": ["accepted from O, 2.28 Å from the H"], "height_over_the_clean_face's_outermost_heavy_atom_ang": 2.6, "binding_energy_eV": {"r²SCAN": 202.15, "HSE06": 202.1, "PBEsol": 202.23}, "shifts": [{"from": "free Al2Cl6's Cl bonded to Al", "eV": {"r²SCAN": -4.0, "HSE06": -4.05, "PBEsol": -3.92}, "initial-state_part_in_r²SCAN_eV": -3.04, "final-state_part_in_r²SCAN_eV": -0.96}], "in_r²SCAN": {"bader_charge_without_and_with_the_hole_e": [-0.8, 0.01], "species'_gain_of_bader_electrons_with_the_hole": 0.12, "range_of_the_like_atoms'_initial-state_shifts_from_this_one_eV": [-0.1, 0.14], "correction_for_the_hole's_images_already_included_eV": 2.54}}, {"line": "Cl 2p3/2", "atom": "Cl3", "which_is": "Cl in Al2Cl6, bonded to Al", "atoms_like_it_with_itself": 2, "bond_lengths_ang": {"Al": [2.15]}, "hydrogen_bonds": ["accepted from O, 2.29 Å from the H"], "height_over_the_clean_face's_outermost_heavy_atom_ang": 3.0, "binding_energy_eV": {"r²SCAN": 202.75, "HSE06": 202.69, "PBEsol": 202.79}, "shifts": [{"from": "free Al2Cl6's Cl bonded to Al", "eV": {"r²SCAN": -3.41, "HSE06": -3.46, "PBEsol": -3.36}, "initial-state_part_in_r²SCAN_eV": -2.48, "final-state_part_in_r²SCAN_eV": -0.93}], "in_r²SCAN": {"bader_charge_without_and_with_the_hole_e": [-0.81, 0.01], "species'_gain_of_bader_electrons_with_the_hole": 0.08, "range_of_the_like_atoms'_initial-state_shifts_from_this_one_eV": [0.0, 0.06], "correction_for_the_hole's_images_already_included_eV": 2.64}}, {"line": "Al 2p3/2", "atom": "Al4", "which_is": "Al in Al2Cl6, bonded to 4 Cl", "atoms_like_it_with_itself": 1, "bond_lengths_ang": {"Cl": [2.09, 2.15, 2.15, 2.25]}, "height_over_the_clean_face's_outermost_heavy_atom_ang": 3.7, "binding_energy_eV": {"r²SCAN": 78.75, "HSE06": 78.67, "PBEsol": 78.53}, "shifts": [{"from": "the substrate's own line", "eV": {"r²SCAN": 1.23, "HSE06": 1.25, "PBEsol": 1.25}, "initial-state_part_in_r²SCAN_eV": 1.18, "final-state_part_in_r²SCAN_eV": 0.05}, {"from": "free Al2Cl6's Al bonded to 4 Cl", "eV": {"r²SCAN": -3.86, "HSE06": -3.91, "PBEsol": -3.79}, "initial-state_part_in_r²SCAN_eV": -3.06, "final-state_part_in_r²SCAN_eV": -0.8}], "in_r²SCAN": {"bader_charge_without_and_with_the_hole_e": [2.39, 2.54], "species'_gain_of_bader_electrons_with_the_hole": 0.09, "correction_for_the_hole's_images_already_included_eV": 2.71}}, {"line": "Cl 2p3/2", "atom": "Cl5", "which_is": "Cl in Al2Cl6, bonded to 2 Al", "atoms_like_it_with_itself": 1, "bond_lengths_ang": {"Al": [2.25, 2.55]}, "hydrogen_bonds": ["accepted from O, 2.39 Å from the H"], "height_over_the_clean_face's_outermost_heavy_atom_ang": 2.7, "binding_energy_eV": {"r²SCAN": 203.19, "HSE06": 203.12, "PBEsol": 203.2}, "shifts": [{"from": "free Al2Cl6's Cl bonded to 2 Al", "eV": {"r²SCAN": -4.34, "HSE06": -4.4, "PBEsol": -4.25}, "initial-state_part_in_r²SCAN_eV": -3.39, "final-state_part_in_r²SCAN_eV": -0.95}], "in_r²SCAN": {"bader_charge_without_and_with_the_hole_e": [-0.83, -0.06], "species'_gain_of_bader_electrons_with_the_hole": 0.11, "correction_for_the_hole's_images_already_included_eV": 2.59}}, {"line": "O 1s", "atom": "O6", "which_is": "surface O bonded to H and 2 Al, and to Al of the species", "atoms_like_it_with_itself": 3, "bond_lengths_ang": {"H": [0.99], "Al": [1.89, 2.04], "species Al": [1.91]}, "hydrogen_bonds": ["donated to O, 2.02 Å from the H", "donated to O, 2.09 Å from the H"], "height_over_the_clean_face's_outermost_heavy_atom_ang": 0.0, "binding_energy_eV": {"r²SCAN": 536.49, "HSE06": 536.41, "PBEsol": 536.43}, "shifts": [{"from": "the substrate's own line", "eV": {"r²SCAN": 2.25, "HSE06": 2.26, "PBEsol": 2.09}, "initial-state_part_in_r²SCAN_eV": 1.65, "final-state_part_in_r²SCAN_eV": 0.6}], "in_r²SCAN": {"bader_charge_without_and_with_the_hole_e": [-1.56, -1.0], "range_of_the_like_atoms'_initial-state_shifts_from_this_one_eV": [-0.04, 0.15], "correction_for_the_hole's_images_already_included_eV": 2.31}}], "agreement_of_the_functionals": {"shifts_whose_sign_they_agree_on": 8, "shifts_whose_sign_they_disagree_on": 0, "their_mean_span": "0.11 eV, or 4% of the shifts' mean size"}, "clean_face's_top_atoms'_binding_energies_in_r²SCAN_eV": ["O bonded to H and 2 Al, 0.0 Å deep: 535.89", "Al bonded to 6 O, 0.9 Å deep: 77.47", "Al bonded to 6 O, 1.2 Å deep: 77.80", "O bonded to 4 Al, 2.2 Å deep: 534.48"], "structure": {"about": "In Å, with z along the outward normal. The atoms with lines are numbered, and the rest of the species and the slab's nearest atoms follow.", "cell_ang": [[12.576, 0.0, 0.0], [-6.288, 10.891, 0.0], [0.0, 0.0, 23.0]], "atoms": ["Al1 0.00 0.00 0.00", "Cl2 1.62 0.82 1.23", "Cl3 -0.99 -5.38 1.61", "Al4 -1.45 -3.39 2.31", "Cl5 0.17 -2.16 1.34", "O6 -0.22 1.29 -1.38", "Cl -3.39 -2.79 1.60", "Cl -1.73 0.65 1.22", "Cl -1.24 -3.18 4.37", "H -1.12 1.70 -1.38", "Al 0.94 2.47 -2.29", "O -1.03 -1.04 -1.33", "O 1.34 -0.65 -1.35", "Al 0.03 -0.14 -2.81", "H -2.97 0.85 -0.50", "H -3.53 -2.05 -0.47", "H 2.54 1.95 -0.52", "H -0.16 -5.65 -0.50", "H 0.82 -3.50 -0.52", "H -0.68 -1.95 -1.35", "H 2.14 -0.06 -1.32", "O 1.21 0.98 -3.57", "O -0.46 2.89 -3.53", "H -4.53 -4.07 -0.49", "O 2.44 1.93 -1.49", "O -1.56 0.27 -3.56", "O 0.51 3.96 -1.39", "O -3.01 0.83 -1.47", "O -2.01 3.51 -1.42", "H -2.68 -6.71 -0.51", "O 0.60 -3.29 -1.43", "H -1.87 3.73 -0.50", "O -3.75 -1.83 -1.39"]}, "run_times": ["the ground state of a slab in VASP, in PBEsol and then r²SCAN and then HSE06, with its answer to a field (162 atoms): 1,597 s on 16 vCPUs (AMD EPYC).", "a core hole of a slab in VASP, in PBEsol and then r²SCAN and then HSE06, 6 runs (162 atoms): 878 to 1,550 s each on 16 vCPUs (AMD EPYC, Intel Xeon)."]}